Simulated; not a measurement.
{"formula": "Zr3NiRhCuAl3", "space_group": "P-6", "property": "plasma frequency and Fermi velocity", "method": {"name": "r²SCAN", "program": "The DFT code and BoltzTraP2 26.3.1", "known_error": "In our tests on 28 metals, its plasma frequencies missed the measured ones by 13% in the median and were mostly too high, most of all in the magnets Fe and FeSn, at 1.7 and 2.6 times the measured."}, "notes": ["BoltzTraP2 interpolated the bands from 180 irreducible k-points. The sums over the Fermi surface are at 300 K, without spin–orbit coupling. The plasma frequency is Drude's, unscreened. All electrons are taken to have one mean free path λ, which isn't calculated. Correlations that make electrons heavier are left out."], "caution": "Some of these results are doubtful; see the notes after them.", "structure": {"cell": {"a": 6.982, "c": 3.524}, "sites": [["Zr", "3j", 0.0042, 0.4062, 0], ["Ni", "1a", 0, 0, 0], ["Rh", "1d", "1/3", "2/3", 0.5], ["Cu", "1f", "2/3", "1/3", 0.5], ["Al", "3k", 0.2466, 0.2425, 0.5]], "relaxed_in": "r²SCAN", "starting_structure": "a calculated one from the Open Quantum Materials Database"}, "values": {"plasma_frequency_eV": 2.9, "rms_fermi_velocity_1e5_m_per_s": 4.21, "resistivity_times_mean_free_path_1e-16_ohm_m2": 25.9, "lowest_plasma_frequency_eV": 1.05, "highest_plasma_frequency_eV": 4.8, "resistivity_times_mean_free_path_along_best_axis_1e-16_ohm_m2": 9.65, "resistivity_times_mean_free_path_along_worst_axis_1e-16_ohm_m2": 165}, "ground_state": {"method": "r²SCAN", "program": "dft", "energy_above_hull_meV_per_atom": 2, "magnetic_order": "none"}, "notes_on_the_results": {"notes": ["The plasma frequency is 1.05 eV in the ab plane and 4.80 along c, with a root mean square of 2.90. On their own k-mesh, these sums have 0.30 states per eV and atom at the Fermi level.", "The resistivity times λ is 165 × 10⁻¹⁶ Ω m² in the ab plane and 9.65 along c, with a harmonic mean of 25.9.", "Its free electrons move almost only along one direction. Such a metal often opens a gap by a Peierls distortion, which needs a larger cell or less symmetry than the relaxation allows."]}, "run_times": {"this_property": ["r²SCAN single point with band energies (9 atoms, 396 k-points, bands at 63 k-points): 20 s on 4 vCPUs (AMD EPYC).", "r²SCAN single point with band energies, 2 runs (9 atoms, 396 k-points): 13 s (bands at 180 k-points) and 21 s (bands at 320 k-points) on 16 vCPUs (AMD EPYC).", "BoltzTraP2, band interpolation and Boltzmann transport, 2 runs (9 atoms, 5 bands): 3 s (63 irreducible k-points) and 3 s (180 irreducible k-points) on 4 vCPUs (Intel Xeon).", "Together these used 11 vCPU-minutes."]}}